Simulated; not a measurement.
{"formula": "AgCl", "space_group": "Fm-3m", "property": "the band gap in LAK, TASK, mTASK or HLE17, semilocal stand-ins for a hybrid", "method": {"name": "a meta-GGA made for gaps, starting from the crystal as relaxed in r²SCAN", "program": "VASP 6.6.1", "settings": {"functional": "LAK"}, "run_in": "LAK", "in_general": "Each meta-GGA is self-consistent on the ground state's structure and magnetic order, without spin–orbit coupling. In our tests against measured gaps, mean errors for s–p semiconductors and wide-gap insulators were: TASK +0.1 and −0.5 eV, mTASK +0.4 and +0.5, LAK −0.2 and −2.4, HLE17 −0.3 and −1.7, and r²SCAN −0.6 and −2.5. All were low for oxides with empty d shells, and TASK averaged −0.7 in oxides and fluorides. VASP gives the levels, and our own scripts find the band edges. Any check in GPAW calls Libxc through a wrapper of our own for LAK and HLE17, and makes some of its PAW files afresh."}, "values": {"band_gap_in_LAK_in_eV": 1.91, "excess_of_the_least_direct_gap_over_the_band_gap_in_LAK_in_eV": 2.03}, "structure": {"cell": {"a": 5.545}, "sites": [["Ag", "4a", 0, 0, 0], ["Cl", "4b", 0.5, 0.5, 0.5]], "relaxed_in": "r²SCAN", "starting_structure": "a measured one from the Crystallography Open Database"}, "notes_on_the_results": {"notes": ["Band gap in LAK, by VASP, on the structure that r²SCAN gave: 1.91 eV, indirect, from L to Γ. The least direct gap is 3.94 eV, at a point near k = (0.11, 0.11, 0). Here k is in the reciprocal axes of the conventional cell.", "Band gap in r²SCAN itself, by our DFT code in the ground state: 1.48 eV, indirect, from L to Γ."]}, "run_times": {"this_calculation": ["VASP, LAK ground state and band-edge search (2 atoms, 6×6×6 k-mesh): 54 s on 16 vCPUs (AMD EPYC)."]}}